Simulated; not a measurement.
{"property": "core-level binding energies and their shifts (XPS)", "molecule": "Et2O", "molecule_name": "diethyl ether", "structure_from": "One conformer of a single free molecule, which r²SCAN+rVV10 in our DFT code relaxed from the learned potential OrbMol's. Some such vapours are largely dimers, and some of these compounds may never have been made.", "definition": "A binding energy is the energy that takes one electron out of that atom's core shell, with the other electrons relaxed and the nuclei held, as in the main line of an X-ray photoelectron spectrum (XPS). It counts from the vacuum level. A shift is this line less the other, so that a positive one is a higher binding energy. Its initial-state part is the change in the depth of the shell's Kohn–Sham level without a hole, and its final-state part is the rest, which is negative where the hole is better screened. Satellites, multiplets and vibrations are left out.", "method": "Plane-wave PAW DFT in VASP 6.6.1, in r²SCAN, HSE06, RPBE and PBEsol, all on that one structure, with a cutoff of 450 eV, real-space projectors, Gaussian smearing of 0.05 eV and a cube 17 Å wide, with the Coulomb kernel cut off. The PAW files are C, O and H. Each energy is the difference of two self-consistent total energies, with and without the hole (ΔSCF). The hole is spherical and has no spin, and the rest of the core is frozen. The runs have no spin. The electron leaves the molecule. With a hole the bands' fillings are held, with few or no empty bands, so VASP's warnings of too few bands and of their order are expected. The energy is minimised until a step gains under 3 meV, or for at most 40 steps (twice, if those still gain over 30), in PBEsol from the ground state's orbitals, and then in each other functional from the last one's. That aims at the state which grows out of the ground state, though where the hole pulls an empty level down, electrons can drift into it. Charges are Bader's, from critic2, and count the hole's own. They're only a rough guide to a shift, since a hole makes its atom's basin swell, and the border between two atoms of one element moves easily.", "scale": "The calculation gives only differences, so each functional is made to match one measured line of each element, which no shift depends on: C 1s at 290.84 eV in CH4 gas (as given by Wang and Chong, 2025); O 1s at 539.9 eV in H2O gas (as given by Ozaki et al., 2016).", "known_errors": "Our lab check was on free molecules. r²SCAN missed 90 measured shifts between two gases or two atoms of one by 0.14 eV on average, or 7% of their mean size (HSE06 by 0.16 eV, RPBE by 0.21 eV and PBEsol by 0.17 eV), and by 0.8 at most, and had the right sign in 86 of the 86 of 0.2 eV or more. That met our own marks. On the molecules by which we chose the PAW files, r²SCAN's shifts differed on average from those of all-electron PySCF, whose whole core relaxes, by 0.05 eV for C (1%; 10 molecules; 0.03 eV in the final-state part alone) and 0.03 eV for O (2%; 8 molecules; 0.05 eV in the final-state part alone). A line also depends on its structure: bonds 0.02 Å shorter moved one molecule's Hf 4f by 0.22 eV.", "second_code": "PySCF repeated the shifts on the same structures, also with a spherical hole that has no spin, but always in the line's own shell, and with the whole core relaxed. Its r²SCAN has all electrons, scalar relativity (X2C), and Dyall's triple-zeta basis, with its core functions on the hole's atom. That missed 84 of our check's measured shifts by 0.14 eV on average, or 7%, where VASP's r²SCAN missed them by 0.13. Its CCSD(T) correlates the valence of a Hartree–Fock state, in which our own script holds the hole as a fixed potential. It has no relativity, and def2-TZVP, which is uncontracted on the hole's atom. That missed 59 of our check's measured shifts by 0.07 eV on average, or 3%, where VASP's r²SCAN missed them by 0.10.", "lines": [{"line": "C 1s", "atom": "C1", "which_is": "C bonded to 3 H and C", "atoms_like_it_with_itself": 2, "bond_lengths_ang": {"H": [1.09, 1.09, 1.09], "C": [1.51]}, "binding_energy_eV": {"r²SCAN": 290.62, "HSE06": 290.63, "RPBE": 290.59, "PBEsol": 290.65}, "shifts": [{"from": "free CH4's C bonded to 4 H", "eV": {"r²SCAN": -0.22, "HSE06": -0.21, "RPBE": -0.25, "PBEsol": -0.19}, "initial-state_part_in_r²SCAN_eV": 0.24, "final-state_part_in_r²SCAN_eV": -0.46}], "that_shift_in_PySCF": {"eV": {"r²SCAN": -0.22, "CCSD(T)": -0.21}}, "in_r²SCAN": {"bader_charge_without_and_with_the_hole_e": [0.04, -1.14]}}, {"line": "C 1s", "atom": "C2", "which_is": "C bonded to 2 H, O and C", "atoms_like_it_with_itself": 2, "bond_lengths_ang": {"H": [1.1, 1.1], "O": [1.41], "C": [1.51]}, "binding_energy_eV": {"r²SCAN": 291.99, "HSE06": 292.03, "RPBE": 291.9, "PBEsol": 292.01}, "shifts": [{"from": "free CH4's C bonded to 4 H", "eV": {"r²SCAN": 1.15, "HSE06": 1.19, "RPBE": 1.06, "PBEsol": 1.17}, "initial-state_part_in_r²SCAN_eV": 1.77, "final-state_part_in_r²SCAN_eV": -0.62}], "that_shift_in_PySCF": {"eV": {"r²SCAN": 1.13, "CCSD(T)": 1.17}}, "in_r²SCAN": {"bader_charge_without_and_with_the_hole_e": [0.52, -0.58]}}, {"line": "O 1s", "atom": "O3", "which_is": "O bonded to 2 C", "atoms_like_it_with_itself": 1, "bond_lengths_ang": {"C": [1.41, 1.41]}, "binding_energy_eV": {"r²SCAN": 538.06, "HSE06": 538.06, "RPBE": 538.03, "PBEsol": 538.21}, "shifts": [{"from": "free H2O's O bonded to 2 H", "eV": {"r²SCAN": -1.84, "HSE06": -1.84, "RPBE": -1.87, "PBEsol": -1.7}, "initial-state_part_in_r²SCAN_eV": -0.16, "final-state_part_in_r²SCAN_eV": -1.68}], "that_shift_in_PySCF": {"eV": {"r²SCAN": -1.81, "CCSD(T)": -1.71}}, "in_r²SCAN": {"bader_charge_without_and_with_the_hole_e": [-1.14, -0.65]}}], "agreement_of_the_functionals": {"shifts_whose_sign_they_agree_on": 3, "shifts_whose_sign_they_disagree_on": 0, "their_mean_span": "0.13 eV, or 12% of the shifts' mean size"}, "structure": {"about": "In Å. The atoms with lines are numbered.", "atoms": ["C1 0.00 0.00 0.00", "C2 1.29 0.57 0.54", "O3 2.32 0.30 -0.39", "C 4.61 0.47 -1.01", "C 3.57 0.81 0.03", "H 4.34 0.92 -1.97", "H 5.59 0.85 -0.72", "H 4.68 -0.61 -1.15", "H 3.84 0.37 1.00", "H 3.50 1.90 0.18", "H 1.54 0.11 1.51", "H 1.20 1.65 0.70", "H -0.82 0.19 0.70", "H 0.09 -1.08 -0.15", "H -0.25 0.46 -0.96"]}, "run_times": ["a molecule's ground state and core hole in PySCF, in r²SCAN, 3 runs (15 atoms): 126 to 168 s each on 16 vCPUs (AMD EPYC, Intel Xeon).", "a molecule's ground state and core hole in PySCF, in CCSD(T), 3 runs (15 atoms): 552 to 660 s each on 16 vCPUs (AMD EPYC, Intel Xeon)."]}